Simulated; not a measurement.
{"formula": "La2Ni15Rh2", "space_group": "R-3m", "property": "relaxed structure and formation energy", "method": {"name": "r²SCAN", "program": "dft", "known_error": "On magnetic metals in our tests, it missed measured formation enthalpies by 0.08 eV per atom and volumes by 2% on average. Its competing phases and elements may have used any of our builds. Put on one zero, their energies agreed within 0.13 meV per atom in nine of ten, but about one magnetic run in fifty ended in another state."}, "notes": ["A learned potential took the relaxation's first steps, and DFT finished it. No distortion of lower symmetry was looked for, except any that an order of spins or orbitals brings, so the crystal may be unstable against one.", "The hull is built from a list of measured and predicted phases of these elements, in the same method. Most of those were relaxed by a learned potential and then loosely by DFT, which in a few left the potential's cell as it was.", "In our tests the cohesive energies of 22 transition metals missed by 0.4 eV per atom on average, and a compound carries its elements' errors in proportion.", "The states at the Fermi level are averaged over about 0.1 eV.", "A label such as Ni1 counts that element's sites, in the structure's order.", "The formation energy is relative to double hcp La, ferromagnetic fcc Ni and fcc Rh.", "Our list of phases has no other structure of this formula, so none was compared.", "The calculation leaves out spin–orbit coupling, which is strong on Rh, and can change or remove the moments, and with them the order and any gap.", "r²SCAN can give a metal moments that are too large, or that the real one lacks, and can choose the wrong order."], "values": {"formation_energy_eV_per_atom": -0.144, "energy_above_hull_meV_per_atom": 46, "cohesive_energy_eV_per_atom": 4.8, "band_gap_eV": 0.0, "states_at_fermi_level_per_eV_per_atom": 0.96, "unenhanced_sommerfeld_coefficient_mJ_per_K2_per_mol_of_atoms": 2.26, "density_g_per_cm3": 9.08, "volume_Å3_per_atom": 13.13, "magnetic_order": "ferromagnetic", "kind_of_order_is_decided_in_this_method": true, "net_moment_μB_per_formula_unit": 9.56, "dimensions_of_bonding": 3, "is_polar": false, "nearest_neighbours_Å": {"Ni–Ni": 2.39, "Rh–Rh": 2.52, "La–Rh": 2.92}, "neighbours": {"La": "1 Rh at 2.92 Å, 18 Ni at 3.02 to 3.25 Å and 1 La at 3.83 Å", "Ni1": "8 Ni (4 at 2.39 and 4 at 2.43 Å), 2 Rh at 2.55 Å and 2 La at 3.25 Å [icosahedron]", "Ni2": "8 Ni at 2.39 to 2.62 Å, 2 Rh at 2.74 Å and 2 La at 3.02 Å [distorted icosahedron]", "Ni3": "8 Ni at 2.43 to 2.62 Å, 1 Rh at 2.58 Å and 3 La (1 at 3.03, 1 at 3.16 and 1 at 3.17 Å) [distorted icosahedron]", "Rh": "1 Rh at 2.52 Å, 12 Ni (3 at 2.55, 3 at 2.58 and 6 at 2.74 Å) and 1 La at 2.92 Å"}, "lowest_mixture_of_other_formulas": [{"formula": "Ni", "share_of_atoms": 0.526}, {"formula": "LaNi5", "space_group": "P6/mmm", "share_of_atoms": 0.316, "formation_energy_eV_per_atom": -0.235, "structure_is_from": "the Materials Project"}, {"formula": "LaRh2", "space_group": "Fd-3m", "share_of_atoms": 0.158, "formation_energy_eV_per_atom": -0.731, "structure_is_from": "the Materials Project"}], "energy_above_that_mixture_meV_per_atom": 46}, "structure": {"cell": {"a": 8.42, "c": 12.195}, "sites": [["La", "6c", 0, 0, 0.343], ["Ni", "9d", 0.5, 0, 0.5], ["Ni", "18f", 0.2884, 0, 0], ["Ni", "18h", 0.1661, 0.8339, 0.1763], ["Rh", "6c", 0, 0, 0.1035]], "relaxed_in": "r²SCAN", "before_relaxation": {"source": "a calculated one from the Alexandria database", "space_group": "R-3m", "cell": {"a": 8.477, "c": 12.331}, "sites": [["La", "6c", 0, 0, 0.3428], ["Ni", "9d", 0.5, 0, 0.5], ["Ni", "18f", 0.2909, 0, 0], ["Ni", "18h", 0.1665, 0.8335, 0.1774], ["Rh", "6c", 0, 0, 0.1033]]}}, "notes_on_the_results": {"notes": ["The relaxed crystal is itself among the listed phases, one from Alexandria."]}, "run_times": {"relaxation_and_ground_state": ["The learned potential PET-OMat, first guess at the structure, which DFT may not use (19 atoms): 9 s on 4 vCPUs (AMD EPYC).", "r²SCAN single point, 2 runs (19 atoms): 14 s (175 k-points, light settings) and 20 s (50 k-points, spin-polarised) on 4 vCPUs (Intel Xeon 6975P-C).", "r²SCAN single point, 11 runs (19 atoms): from 8 s to 81 s (both of those: 175 k-points, spin-polarised, light settings) on 16 vCPUs, summing to 3.9 min.", "r²SCAN relaxation (19 atoms, 175 k-points, spin-polarised, 5 steps): 15 s on 16 vCPUs (AMD EPYC).", "r²SCAN relaxation (19 atoms, 175 k-points, 7 steps): 68 s on 4 vCPUs (Intel Xeon).", "r²SCAN single point with band energies (19 atoms, 400 k-points, bands at 110 k-points, spin-polarised): 32 s on 16 vCPUs (AMD EPYC).", "Together these used 83 vCPU-minutes."]}}